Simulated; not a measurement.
{"formula": "CaGa2Sb2", "space_group": "R-3m", "property": "orbital make-up of the electronic states", "method": {"name": "r²SCAN+rVV10, with Löwdin's projections of the states", "program": "our DFT code", "known_error": "In our tests on 61 crystals, our DFT code and VASP agreed within 0.05 eV on a centre and 1 point on a share nine times in ten, but another choice of orbitals often changes a share by 10 to 60% of itself, and typically moves a centre by 0.1 eV, or by 0.3 for an early metal's d and 0.7 for a metal's p."}, "notes": ["Our DFT code projects the states on free atoms' orbitals, made orthogonal by Löwdin's method, and our own script averages over energy, so counts and shares are approximate.", "A shell's centre is the mean energy of the middle 80% of its filled states, over all its element's atoms, and its marks are the means around their 10% and 90% points. Its count includes its share of the bonds, so a formally empty shell has one too.", "Energies are from the Fermi level, and states are counted down to −17 eV. A shell may have gaps between its marks, so its centre is a mean and needn't be a level. Weight in a distant band can pull a mark far out, and the centre too.", "Densities of states are of both spins, and are converged to about 5%, except beside narrow peaks and in dips. Those at the Fermi level are averaged over about 0.1 eV, so beside a steep edge they take in its tail.", "The rest of the states lies in shells that aren't named, such as most elements' outer s, or in no orbital, as between the atoms. Most metals' empty p shells aren't projected on, so their neighbours' counts and shares take in part of that weight.", "The empty d shell of Ca is projected on for the shares, and not for the counts.", "The d shell of Ca is wide enough to take in part of the neighbours' states, so its weight at the Fermi level can be too high.", "These states are calculated without spin–orbit coupling, which would split Sb 5p."], "structure": {"cell": {"a": 4.283, "c": 25.966}, "sites": [["Ca", "3a", 0, 0, 0], ["Ga", "6c", 0, 0, 0.4533], ["Sb", "6c", 0, 0, 0.2545]], "relaxed_in": "r²SCAN+rVV10", "starting_structure": "a calculated one, made by putting other elements into a structure from the Materials Project or the Crystallography Open Database and relaxing it with the learned potential PET-OMat"}, "values": {"filled_shells": {"Ga 4s": {"electrons_per_atom": 1.1, "centre_eV": -7.38, "lower_mark_eV": -11.1, "upper_mark_eV": -3.6}, "Ga 4p": {"electrons_per_atom": 2.0, "centre_eV": null, "lower_mark_eV": null, "upper_mark_eV": -1.8}, "Sb 5s": {"electrons_per_atom": 1.5, "centre_eV": -10.08, "lower_mark_eV": -11.4, "upper_mark_eV": -6.0}, "Sb 5p": {"electrons_per_atom": 3.9, "centre_eV": -3.21, "lower_mark_eV": -6.4, "upper_mark_eV": -1.6}}, "states_at_the_fermi_level_per_eV_per_atom": 0.037, "mean_states_per_eV_per_atom_in_ranges_from_the_fermi_level": {"−1.5 to 0 eV": 0.13, "−0.3 to 0 eV": 0.027, "0 to 0.3 eV": 0.05, "0 to 1.5 eV": 0.43}, "shares_at_the_fermi_level_percent": {"Sb 5p": 33, "Ga 4s": 29, "Ca 3d": 10, "Ga 4p": 6, "Sb 5s": 4, "the rest": 18}, "states_at_the_fermi_level_per_eV_per_atom_of_its_element": {"Ca 3d": 0.019, "Ga 4s": 0.027, "Ga 4p": 0.006, "Sb 5s": 0.003, "Sb 5p": 0.031}}, "ground_state": {"method": "r²SCAN+rVV10", "program": "our DFT code", "energy_above_hull_meV_per_atom": 14, "magnetic_order": "none"}, "notes_on_the_results": {"notes": ["Part of Ga 4p lies far down, among the s bands, which pull its lower mark down to −10.5 eV, and can pull its centre too, which comes out at −4.49 eV, so neither is given as a value.", "Within 1.5 eV of the Fermi level the density of states, per eV and atom and averaged over about 0.1 eV, is highest (0.88) at +0.95 eV. Within 1.5 eV of the Fermi level it is lowest (0.026) at −0.15 eV."]}, "run_times": {"this_property": ["Our DFT code, r²SCAN+rVV10 single point with density of states, 2 runs (5 atoms, 10×10×10 k-mesh, 18×18×18 k-mesh for the density of states): 19 to 20 s each on 16 vCPUs (AMD EPYC).", "Of these, the runs added for the analysis of the shells (methods run: r²SCAN+rVV10) used 5.3 vCPU-minutes.", "Of these, the runs added for the analysis of the Fermi level (methods run: r²SCAN+rVV10) used 5.1 vCPU-minutes.", "A calculation may also rest on runs that weren't added for it."]}}